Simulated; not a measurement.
{"formula": "Fe4RhPt", "space_group": "F-43m", "property": "magnetic ground state among collinear orders", "method": {"name": "r²SCAN", "program": "dft", "known_error": "On metals of V to Ni other than oxides and halides in our tests, it told rightly whether a magnet has a net moment or is an antiferromagnet in 82 of 96, made strong magnets' net moments 14% too large on average, and gave moments to 13 of 22 that have no magnetic order. Its competing phases and elements may have used any of our builds. Put on one zero, their energies agreed within 0.13 meV per atom in nine of ten, but about one magnetic run in fifty ended in another state."}, "notes": ["The moments are spins alone, and a site's is that within a sphere whose radius is about 0.4 of its atom's shortest bond.", "The values with spin–orbit coupling rest on a further run, with no atom moved and the spins started along c. All the others leave it out.", "Moments that are too large can reverse the polarisation's sign, as they do in iron.", "r²SCAN puts the magnetic metals Cr, Fe and Co too low in energy beside many of their compounds, so one that has been made can seem unstable, most of all where that element is among its competing phases.", "In our tests r²SCAN made most magnetic metals' net moments too large, a few by over half. A weak moment can be several times too large, and even a large one may not be real.", "The magnetic orders were compared without spin–orbit coupling, which is strong on Rh, and can change which is lowest."], "caution": "Some of these results are doubtful; see the notes after them.", "values": {"magnetic_order": "ferromagnetic", "kind_of_order_is_decided_in_this_method": true, "net_moment_μB_per_formula_unit": 12.32, "magnetisation_T": 1.87, "site_moments_μB": {"Fe": 2.9, "Rh": 0.76, "Pt": 0.38}, "spin_polarisation_at_fermi_level_percent": -52, "with_spin_orbit": {"sizes_of_spin_moments_μB": {"Fe": 2.88, "Rh": 0.74, "Pt": 0.37}, "net_spin_moment_μB_per_formula_unit": 12.17}, "without_it_on_the_same_k_points": {"sizes_of_spin_moments_μB": {"Fe": 2.88, "Rh": 0.74, "Pt": 0.37}, "net_spin_moment_μB_per_formula_unit": 12.18}, "list_of_orders": [{"order": "parallel spins", "energy_meV_per_magnetic_atom": 0}, {"order": "spins opposed in 1/4 of the Fe–Fe pairs at 2.39 Å and half at 4.13 Å", "energy_meV_per_magnetic_atom": 208}, {"order": "spins opposed in 1/3 of the Fe–Fe pairs at 2.39 Å and 2/3 at 4.13 Å", "energy_meV_per_magnetic_atom": 246}, {"order": "spins opposed in 2/3 of the Fe–Fe pairs at 2.39 Å and 1/3 at 4.13 Å", "energy_meV_per_magnetic_atom": 389}]}, "structure": {"cell": {"a": 6.748}, "sites": [["Fe", "16e", 0.6254, 0.6254, 0.6254], ["Rh", "4a", 0, 0, 0], ["Pt", "4c", 0.25, 0.25, 0.25]], "relaxed_in": "r²SCAN", "starting_structure": "a calculated one from the Alexandria database"}, "ground_state": {"method": "r²SCAN", "program": "dft", "energy_above_hull_meV_per_atom": 135}, "notes_on_the_results": {"notes": ["By their coarse meshes of k-points, the list's energies can be several meV off.", "The polarisation is averaged over about 0.1 eV, and is negative since it favours the minority spin.", "This is the lowest state found from nine collinear starts. The list's distances and energies, per Fe, are from rougher runs with fewer k-points, on the structure relaxed from parallel spins. With the two compared states relaxed and with the full k-points, the best other state lies 195 meV per Fe higher. The list leaves out further states, from +215 up."]}}